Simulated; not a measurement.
{"formula": "Sm4O4Se3", "space_group": "Amm2", "property": "effective masses", "method": {"name": "r²SCAN without spin–orbit coupling or phonons, as the bare bands' conductivity masses, averaged over each edge's carriers at 300 K", "program": "Our DFT code and BoltzTraP2 26.3.1", "known_error": "We have no test with 4f electrons in the core, and in our tests against HSE06 with spin–orbit coupling, r²SCAN's mean masses were 8% off for the electrons of 12 semiconductors and 13% off for the holes of nine, which were mostly too light."}, "notes": ["A carrier's mass is the harmonic mean over directions.", "The distance to the next band is the least at one k-point, among the states within 0.1 eV of the edge.", "Real 4f levels, which are left out, can lie within the gap, and then take the place of a band edge.", "Coordinates of k are in the reciprocal axes of the conventional cell.", "The remaining notes are on the crystal's structure and ground state.", "Sm is calculated as trivalent, with its 4f electrons held in the core, so their moment and levels are left out. Its PAW file is pslibrary's, regenerated with an added f projector that was set by agreement with VASP.", "The gap in r²SCAN is typically 20 to 30% too narrow, by our tests."], "structure": {"cell": {"a": 8.408, "b": 3.945, "c": 12.737}, "sites": [["Sm", "2a", 0, 0, 0], ["Sm", "2b", 0.5, 0, 0.0168], ["Sm", "4c", 0.2369, 0, 0.6807], ["O", "2a", 0, 0, 0.5871], ["O", "2b", 0.5, 0, 0.6145], ["O", "4c", 0.2442, 0, 0.0854], ["Se", "2a", 0, 0, 0.3108], ["Se", "4c", 0.3531, 0, 0.3539]], "relaxed_in": "r²SCAN", "starting_structure": "a measured one from the Crystallography Open Database"}, "values": {"electron_mass_mₑ": 0.25, "electron_masses_by_direction_mₑ": {"along a": 0.089, "along b": 1.8, "along c": 4.0}, "electron_density_of_states_mass_mₑ": 0.74, "effective_density_of_conduction_states_at_300_K_per_cm3": 1.6e+19, "conduction_bottom_at": "zone-boundary point k = (0.5, 0, 0)", "distance_to_the_next_conduction_band_eV": 1.35, "hole_mass_mₑ": 0.68, "hole_masses_by_direction_mₑ": {"along b": 0.43, "along a": 0.56, "along c": 3.1}, "hole_density_of_states_mass_mₑ": 1.1, "effective_density_of_valence_states_at_300_K_per_cm3": 2.9e+19, "valence_top_at": "zone-boundary point k = (0.5, 0, 0)", "distance_to_the_next_valence_band_eV": 0.11}, "ground_state": {"method": "r²SCAN", "program": "our DFT code", "energy_above_hull_meV_per_atom": 0, "magnetic_order_without_4f_moments": "none"}, "run_times": {"this_property": ["Our DFT code, r²SCAN single point with band energies (11 atoms, 48 k-points, bands at 66 k-points): 23 s on 4 vCPUs (AMD EPYC).", "Our DFT code, r²SCAN single point with band energies, 5 runs (11 atoms, 48 k-points): from 13 s (bands at 203 k-points) to 20 s (bands at 248 k-points) on 16 vCPUs, summing to 85 s.", "BoltzTraP2, band interpolation and Boltzmann transport (11 atoms, 3 bands, 736 irreducible k-points): 24 s on 4 vCPUs (AMD EPYC).", "Together these used 26 vCPU-minutes."]}}